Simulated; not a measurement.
{"formula": "YRh2In", "space_group": "Fm-3m", "property": "relaxed structure and formation energy", "method": {"name": "r²SCAN", "program": "dft", "known_error": "On alloys and other crystals with few anions or none in our tests, it missed measured formation enthalpies by 0.05 eV per atom and volumes by 1.5% on average. Its competing phases and elements may have used one too. Put on one zero, their energies agreed within 0.13 meV per atom in nine of ten, but about one magnetic run in fifty ended in another state."}, "notes": ["A learned potential took the relaxation's first steps, and DFT finished it. No distortion of lower symmetry was looked for, except any that an order of spins or orbitals brings, so the crystal may be unstable against one.", "The hull is built from a list of measured and predicted phases of these elements, in the same method. Most of those were relaxed by a learned potential and then loosely by DFT, which in a few left the potential's cell as it was.", "In our tests the cohesive energies of 22 transition metals missed by 0.4 eV per atom on average, and a compound carries its elements' errors in proportion.", "The states at the Fermi level are averaged over about 0.1 eV.", "The formation energy is relative to hcp Y (ferromagnetic in r²SCAN, unlike the real metal; the moments lower it by about 40 meV per atom), fcc Rh and tetragonal In.", "Our list of phases has no other structure of this formula, so none was compared.", "The relaxed crystal is itself among the listed phases, one from the Materials Project."], "structure": {"cell": {"a": 6.599}, "sites": [["Y", "4a", 0, 0, 0], ["Rh", "8c", 0.25, 0.25, 0.25], ["In", "4b", 0.5, 0.5, 0.5]], "relaxed_in": "r²SCAN", "before_relaxation": {"source": "a calculated one from the Materials Project", "space_group": "Fm-3m", "cell": {"a": 6.606}, "sites": [["Y", "4a", 0, 0, 0], ["Rh", "8c", 0.25, 0.25, 0.25], ["In", "4b", 0.5, 0.5, 0.5]]}}, "values": {"formation_energy_eV_per_atom": -0.81, "energy_above_hull_meV_per_atom": 0, "cohesive_energy_eV_per_atom": 5.16, "band_gap_eV": 0.0, "states_at_fermi_level_per_eV_per_atom": 0.25, "unenhanced_sommerfeld_coefficient_mJ_per_K2_per_mol_of_atoms": 0.59, "density_g_per_cm3": 9.47, "volume_Å3_per_atom": 17.96, "magnetic_order": "none", "dimensions_of_bonding": 3, "is_polar": false, "nearest_neighbours_Å": {"Rh–In": 2.86, "Y–Rh": 2.86}, "neighbours": {"Y": "8 Rh at 2.86 Å and 6 In at 3.30 Å", "Rh": "4 In at 2.86 Å, 4 Y at 2.86 Å and 6 Rh at 3.30 Å", "In": "8 Rh at 2.86 Å and 6 Y at 3.30 Å"}, "lowest_mixture_of_other_formulas": [{"formula": "YRh3In2", "space_group": "P-3m1", "share_of_atoms": 0.5, "formation_energy_eV_per_atom": -0.715, "structure_is_from": "Alexandria"}, {"formula": "Y2Rh3In", "space_group": "P-3m1", "share_of_atoms": 0.5, "formation_energy_eV_per_atom": -0.817, "structure_is_from": "Alexandria"}], "energy_above_that_mixture_meV_per_atom": -44}, "notes_on_the_results": {"notes": ["No lower state came from starting with parallel spins.", "Its electrons could fill whole bands, but these overlap the next by at least 1.08 eV."]}, "run_times": {"relaxation_and_ground_state": ["The learned potential PET-MAD, first guess at the structure, which DFT may not use (4 atoms): 13 s on 4 vCPUs (AMD EPYC).", "r²SCAN single point, 4 runs (4 atoms): from 6 s (5×5×5 k-mesh, spin-polarised) to 8 s (432 k-points, spin-polarised, light settings) on 4 vCPUs (AMD EPYC), summing to 26 s.", "r²SCAN relaxation, 2 runs (4 atoms): 7 s (8×8×8 k-mesh, 4 steps) and 14 s (14×14×14 k-mesh, 2 steps) on 4 vCPUs (AMD EPYC).", "r²SCAN single point with band energies (4 atoms, 9×9×9 k-mesh, bands at 108 k-points): 7 s on 4 vCPUs (AMD EPYC).", "Together these used 4.5 vCPU-minutes."]}}